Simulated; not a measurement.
{"material": "amorphous Ga₀.₇Ti₀.₃O₁.₆₅ on GaN", "family": "amorphous insulators on GaN and silicon carbide", "design": {"channel": "GaN", "host": "Ga", "guest": "Ti", "share": 0.3, "nitrogen": 0}, "what": "one cell of amorphous Ga₀.₇Ti₀.₃O₁.₆₅", "formula": "Ga30Ti13O71", "method": "Quenched from the melt with the learned potential PET-MAD, which also gave the vibrations, and relaxed with its cell in r²SCAN (our DFT code). The gap with vibrations is from one snapshot, so its difference from the gap at rest is noisy. A gap is at Γ. It passes over one filled level for every 20 anions, and up to as many empty ones that are spread over fewer than ten atoms. The optical permittivity is from r²SCAN in VASP.", "check_against_measurements": {"summary": "Barriers for holes were compared with 18 photoemission values from three groups, mostly of simple oxides on GaN. A change of insulator within one group's values was 0.63 eV off, against 1.03 eV for predicting no change, but among the metal oxides alone it was hardly better than predicting no change. Barriers for electrons failed the same check (1.6 eV off, no better than no change), and oxynitrides, the interface's own dipole and the other properties are unchecked.", "properties": {"barrier for holes": {"bar": "missed, with an error in a change of 0.63 eV, where 0.5 was allowed and predicting no change gives 1.03", "least_change_taken_as_resolved": "0.65 eV"}}, "failed": {"barrier for electrons": "an error in a change of 1.63 eV, against a bar of 0.50 and 1.60 for predicting no change"}}, "known_limit": "Against 12 measured cases on GaN and SiC, ten of this method's conduction edges were within about 0.8 eV, as often high as low. MgO's was about 3 eV too low, and that of an oxide of Al and Ti 1.5 eV too high. So a change in the barrier for electrons between insulators was no better than predicting none.", "caveats": ["By our own rule, a cell is partly crystallised if its cations' strongest Bragg peak is over half a perfect crystal's. Glassy ones have 0.15 to 0.4 of it, and some lie between.", "The hybrid's gaps of these glasses can miss those of real films by about 2 eV either way. Silica's is 9.9 eV against a measured 8.9 (Afanas'ev and Stesmans, 2000), and MgO's barriers on GaN are 2.3 eV for holes and 0.1 for electrons, against a measured 1.2 and 2.8 (Supardan and colleagues, 2019)."], "quench_ps": 14.7, "partly_crystallised": false, "density_g_cm3": 4.435, "optical_permittivity_zz": 3.67, "gap_ev": {"r2scan": 3.651, "hse06": 4.813, "dielectric_dependent_pbe0": 5.789, "dielectric_dependent_pbe0_with_vibrations": 5.594}, "cations": {"Ga": {"anions_around": 4.467, "median_bond_angstrom": 1.877}, "Ti": {"anions_around": 5.308, "median_bond_angstrom": 1.928}}, "largest_force_left_ev_angstrom": 0.069, "structure_from_learned_potential": {"lattice_angstrom": [[11.325, 0.0, 0.0], [0.0, 11.325, 0.0], [0.0, 0.0, 11.325]], "sites_fractional": [["O", 0.4215, 0.8485, 0.2838], ["O", 0.4745, 0.2867, 0.299], ["O", 0.9028, 0.5372, 0.2511], ["O", 0.4538, 0.8381, 0.9951], ["Ga", 0.9433, 0.395, 0.7785], ["Ga", 0.1482, 0.2595, 0.154], ["Ga", 0.4134, 0.9253, 0.7239], ["Ga", 0.7613, 0.5528, 0.3412], ["O", 0.573, 0.6832, 0.1882], ["O", 0.0112, 0.9583, 0.67], ["O", 0.0934, 0.6279, 0.0829], ["Ga", 0.6787, 0.0577, 0.0973], ["O", 0.3019, 0.053, 0.3602], ["O", 0.6713, 0.6478, 0.8127], ["O", 0.5659, 0.4046, 0.5066], ["Ti", 0.5599, 0.7624, 0.8912], ["Ga", 0.9305, 0.7932, 0.7065], ["O", 0.0191, 0.8543, 0.0161], ["O", 0.4528, 0.0412, 0.1393], ["Ga", 0.9309, 0.545, 0.5638], ["O", 0.9318, 0.327, 0.3764], ["Ga", 0.2322, 0.7489, 0.7514], ["O", 0.9244, 0.1424, 0.5434], ["Ga", 0.1973, 0.4026, 0.9103], ["O", 0.7171, 0.2204, 0.4396], ["O", 0.8326, 0.7806, 0.1346], ["Ga", 0.6077, 0.3268, 0.3755], ["O", 0.9136, 0.2786, 0.0958], ["O", 0.5272, 0.0669, 0.382], ["O", 0.9382, 0.3871, 0.6169], ["O", 0.6761, 0.9516, 0.2226], ["O", 0.2822, 0.988, 0.0055], ["O", 0.1258, 0.2816, 0.9918], ["Ga", 0.0639, 0.6412, 0.9127], ["O", 0.2557, 0.6556, 0.3377], ["O", 0.8337, 0.8734, 0.8147], ["O", 0.779, 0.5259, 0.5004], ["O", 0.6607, 0.7417, 0.5864], ["O", 0.5684, 0.3524, 0.8111], ["Ga", 0.4224, 0.9475, 0.4162], ["Ti", 0.9502, 0.6689, 0.1582], ["Ga", 0.1225, 0.0253, 0.7672], ["O", 0.6861, 0.4274, 0.2692], ["Ti", 0.9479, 0.9826, 0.52], ["O", 0.7409, 0.717, 0.344], ["O", 0.5903, 0.0538, 0.962], ["O", 0.0651, 0.7331, 0.7734], ["O", 0.0584, 0.5443, 0.4609], ["Ga", 0.6865, 0.794, 0.2017], ["O", 0.9062, 0.8135, 0.5441], ["Ti", 0.4572, 0.3799, 0.9175], ["Ga", 0.0237, 0.4479, 0.3241], ["Ti", 0.7629, 0.3207, 0.1221], ["O", 0.9009, 0.6583, 0.9544], ["O", 0.1443, 0.393, 0.2423], ["O", 0.3889, 0.2332, 0.9326], ["O", 0.4152, 0.7593, 0.7589], ["Ga", 0.1591, 0.0112, 0.2965], ["Ga", 0.5724, 0.537, 0.1087], ["O", 0.2654, 0.6849, 0.6011], ["Ti", 0.4401, 0.4167, 0.596], ["Ga", 0.7204, 0.2796, 0.8329], ["O", 0.7868, 0.4393, 0.8067], ["Ga", 0.1752, 0.7227, 0.2093], ["O", 0.9047, 0.2484, 0.8315], ["O", 0.3042, 0.4568, 0.0234], ["O", 0.0253, 0.7396, 0.272], ["Ti", 0.6997, 0.9955, 0.844], ["O", 0.7109, 0.1287, 0.7648], ["O", 0.7059, 0.1761, 0.2088], ["O", 0.4068, 0.2569, 0.6214], ["Ga", 0.7719, 0.5651, 0.9136], ["Ga", 0.4251, 0.077, 0.9671], ["O", 0.3176, 0.4629, 0.5104], ["O", 0.868, 0.6312, 0.6847], ["Ga", 0.219, 0.5859, 0.4808], ["O", 0.3079, 0.2354, 0.171], ["O", 0.2423, 0.9126, 0.7524], ["O", 0.8064, 0.0063, 0.9976], ["O", 0.4962, 0.5962, 0.962], ["Ga", 0.4357, 0.7085, 0.5962], ["Ga", 0.7595, 0.8088, 0.4756], ["Ti", 0.3371, 0.2149, 0.7546], ["Ga", 0.1223, 0.9814, 0.0464], ["Ga", 0.3386, 0.6177, 0.0027], ["Ga", 0.4137, 0.1398, 0.2685], ["O", 0.7101, 0.2585, 0.9933], ["O", 0.1896, 0.1676, 0.7301], ["O", 0.4145, 0.0698, 0.7945], ["Ti", 0.8623, 0.2768, 0.5038], ["Ga", 0.3893, 0.375, 0.1805], ["O", 0.4713, 0.6718, 0.4391], ["O", 0.0979, 0.1004, 0.1705], ["Ga", 0.9824, 0.2023, 0.9629], ["O", 0.0559, 0.979, 0.4104], ["O", 0.5831, 0.898, 0.7839], ["O", 0.0546, 0.061, 0.9173], ["O", 0.5171, 0.5661, 0.6539], ["O", 0.6809, 0.8045, 0.9803], ["Ga", 0.6879, 0.0717, 0.3521], ["Ti", 0.6818, 0.6037, 0.6539], ["O", 0.437, 0.5225, 0.2231], ["O", 0.1969, 0.8907, 0.1877], ["O", 0.4297, 0.8836, 0.5627], ["Ti", 0.4239, 0.6753, 0.2935], ["O", 0.7274, 0.4998, 0.0562], ["O", 0.0626, 0.4785, 0.8516], ["Ti", 0.3699, 0.8917, 0.1178], ["Ti", 0.8628, 0.8505, 0.9798], ["O", 0.3229, 0.7158, 0.13], ["O", 0.7786, 0.9695, 0.4468], ["O", 0.3192, 0.3889, 0.7976], ["O", 0.2321, 0.6536, 0.888], ["O", 0.5194, 0.3788, 0.0695]]}, "structure_after_r2scan": {"lattice_angstrom": [[11.425, 0.063, -0.071], [0.063, 11.237, -0.102], [-0.071, -0.102, 11.229]], "sites_fractional": [["O", 0.4207, 0.8494, 0.2849], ["O", 0.4794, 0.286, 0.2956], ["O", 0.9013, 0.5379, 0.2512], ["O", 0.4525, 0.8326, 0.9962], ["Ga", 0.942, 0.3941, 0.7787], ["Ga", 0.1492, 0.2609, 0.156], ["Ga", 0.408, 0.9226, 0.7273], ["Ga", 0.7592, 0.5571, 0.3367], ["O", 0.5704, 0.6828, 0.1865], ["O", 0.0067, 0.9575, 0.6724], ["O", 0.091, 0.6296, 0.0835], ["Ga", 0.681, 0.0628, 0.0974], ["O", 0.3031, 0.0555, 0.365], ["O", 0.6698, 0.6497, 0.8122], ["O", 0.5712, 0.4009, 0.5079], ["Ti", 0.5582, 0.7606, 0.8914], ["Ga", 0.9281, 0.7948, 0.7065], ["O", 0.02, 0.8569, 0.0131], ["O", 0.4495, 0.0409, 0.1412], ["Ga", 0.929, 0.5481, 0.5646], ["O", 0.9247, 0.3269, 0.372], ["Ga", 0.2275, 0.7464, 0.7517], ["O", 0.9337, 0.1417, 0.5394], ["Ga", 0.1977, 0.4018, 0.912], ["O", 0.7191, 0.2184, 0.4421], ["O", 0.8409, 0.791, 0.1398], ["Ga", 0.6124, 0.3256, 0.3722], ["O", 0.9166, 0.2807, 0.0971], ["O", 0.5289, 0.0657, 0.3859], ["O", 0.9334, 0.3887, 0.6155], ["O", 0.6746, 0.9541, 0.2195], ["O", 0.2825, 0.9876, 0.0054], ["O", 0.126, 0.2829, 0.9927], ["Ga", 0.0623, 0.6412, 0.9132], ["O", 0.2576, 0.6525, 0.3373], ["O", 0.8275, 0.871, 0.8153], ["O", 0.7775, 0.5352, 0.4983], ["O", 0.6635, 0.7477, 0.5826], ["O", 0.5685, 0.3533, 0.8085], ["Ga", 0.424, 0.9485, 0.4197], ["Ti", 0.9503, 0.671, 0.1629], ["Ga", 0.1218, 0.0269, 0.7659], ["O", 0.6856, 0.4282, 0.2669], ["Ti", 0.9507, 0.9792, 0.5172], ["O", 0.7402, 0.7203, 0.3336], ["O", 0.5884, 0.0564, 0.9637], ["O", 0.0624, 0.7317, 0.7731], ["O", 0.0578, 0.5415, 0.4649], ["Ga", 0.6836, 0.7954, 0.1816], ["O", 0.908, 0.8075, 0.5409], ["Ti", 0.4583, 0.3867, 0.9131], ["Ga", 0.0194, 0.4461, 0.3263], ["Ti", 0.7666, 0.3222, 0.1238], ["O", 0.8996, 0.6604, 0.9559], ["O", 0.1419, 0.3943, 0.2471], ["O", 0.3871, 0.2369, 0.9307], ["O", 0.413, 0.7573, 0.762], ["Ga", 0.1614, 0.0122, 0.2996], ["Ga", 0.5735, 0.5331, 0.1097], ["O", 0.2629, 0.6836, 0.6003], ["Ti", 0.4455, 0.415, 0.5952], ["Ga", 0.7207, 0.2807, 0.8315], ["O", 0.787, 0.4383, 0.8082], ["Ga", 0.1759, 0.7211, 0.2099], ["O", 0.9053, 0.2462, 0.8285], ["O", 0.3031, 0.4568, 0.028], ["O", 0.0294, 0.738, 0.2783], ["Ti", 0.6981, 0.9967, 0.8448], ["O", 0.7083, 0.1277, 0.7629], ["O", 0.7096, 0.181, 0.2109], ["O", 0.4092, 0.2563, 0.6231], ["Ga", 0.771, 0.5681, 0.9135], ["Ga", 0.4237, 0.0815, 0.9714], ["O", 0.322, 0.4614, 0.5101], ["O", 0.8645, 0.632, 0.6888], ["Ga", 0.2186, 0.5816, 0.4779], ["O", 0.3074, 0.2353, 0.1728], ["O", 0.2386, 0.9109, 0.7508], ["O", 0.8037, 0.0069, 0.9961], ["O", 0.4929, 0.5866, 0.9575], ["Ga", 0.4306, 0.7065, 0.5961], ["Ga", 0.7624, 0.8083, 0.4689], ["Ti", 0.3364, 0.2149, 0.7546], ["Ga", 0.1243, 0.9824, 0.0462], ["Ga", 0.339, 0.6166, 0.0013], ["Ga", 0.413, 0.1403, 0.2732], ["O", 0.7144, 0.2585, 0.9924], ["O", 0.1893, 0.1684, 0.7287], ["O", 0.412, 0.0684, 0.7968], ["Ti", 0.8642, 0.274, 0.5024], ["Ga", 0.392, 0.3727, 0.1753], ["O", 0.472, 0.6707, 0.4398], ["O", 0.0996, 0.1019, 0.1736], ["Ga", 0.9834, 0.2049, 0.9625], ["O", 0.0614, 0.9717, 0.4117], ["O", 0.5817, 0.8942, 0.7895], ["O", 0.0562, 0.0625, 0.9169], ["O", 0.5189, 0.5689, 0.6516], ["O", 0.6787, 0.7977, 0.9943], ["Ga", 0.688, 0.0695, 0.3531], ["Ti", 0.6818, 0.6091, 0.6474], ["O", 0.4407, 0.5199, 0.2234], ["O", 0.1975, 0.8904, 0.1876], ["O", 0.4267, 0.8823, 0.5653], ["Ti", 0.4251, 0.6741, 0.2923], ["O", 0.7277, 0.5023, 0.056], ["O", 0.062, 0.4772, 0.8519], ["Ti", 0.3687, 0.8911, 0.1197], ["Ti", 0.8653, 0.8501, 0.9814], ["O", 0.3224, 0.7144, 0.1307], ["O", 0.784, 0.97, 0.4459], ["O", 0.3181, 0.3918, 0.7983], ["O", 0.23, 0.6514, 0.8878], ["O", 0.5205, 0.3747, 0.0659]]}, "run_times": ["r²SCAN and HSE06 on the channel's crystal in our DFT code (4 atoms): 11 s on 16 vCPUs (Intel Xeon).", "melt, quench and vibrations of the glass with PET-MAD, 6 runs (114 atoms): 1,312 to 3,942 s each on 4 vCPUs (AMD EPYC, Intel Xeon).", "r²SCAN relaxation of the glass in our DFT code, 6 runs (114 atoms): 257 to 960 s each on 16 vCPUs (AMD EPYC, Intel Xeon).", "levels of the glass in our DFT code, once with HSE06 and twice with dielectric-dependent PBE0, 6 runs (114 atoms): 387 to 901 s each on 16 vCPUs (AMD EPYC, Intel Xeon).", "melt and quench of the insulator on the channel with PET-MAD, 10 runs (299 atoms): 1,217 to 10,978 s each on 16 vCPUs (AMD EPYC).", "r²SCAN relaxation of the stack in our DFT code, 10 runs (389 atoms): 311 to 1,018 s each on 16 vCPUs (AMD EPYC, Intel Xeon)."]}